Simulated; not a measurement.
{"formula": "MgGa2Te4", "space_group": "R-3m", "property": "electric field gradients and quadrupole couplings", "method": {"name": "r²SCAN+rVV10", "program": "dft", "known_error": "In our tests on 74 crystals, 83 quadrupole couplings of various elements lay typically 10% from the measured ones, and within 25% four times in five, though small ones can be far off."}, "notes": ["The gradients are for atoms at rest. Vzz is the tensor's principal value of largest size. A coupling is the size of eQVzz/h, for the isotope's tabulated quadrupole moment Q (Stone, IAEA, INDC(NDS)-0833, 2021). A site's number counts its element's sites in the structure's order.", "Spin–orbit coupling is left out, which can move the gradients at and beside Te. In our tests it moved some heavy elements' by next to nothing, and Bi's in Bi₂Se₃ by over half.", "The remaining notes are on the crystal's structure and ground state.", "With spin–orbit coupling a gap in r²SCAN+rVV10 is usually too narrow, so it needn't be nearer the real one than the gap without."], "caution": "The crystal's structure or ground state is in some doubt; see the notes after the results.", "values": {"sites": {"Mg": {"Vzz_1e21_V_per_m2": -0.015, "asymmetry": 0.0, "isotope": "25Mg", "quadrupole_coupling_size_MHz": 0.073, "highest_NQR_line_MHz": 0.022}, "Ga": {"Vzz_1e21_V_per_m2": -5.28, "asymmetry": 0.0, "Vzz_axis": "along c (towards a neighbouring Te)", "isotope": "69Ga", "quadrupole_coupling_size_MHz": 21.8, "highest_NQR_line_MHz": 10.9}, "Te1": {"Vzz_1e21_V_per_m2": -25.5, "asymmetry": 0.0}, "Te2": {"Vzz_1e21_V_per_m2": 48.4, "asymmetry": 0.0}}}, "structure": {"cell": {"a": 4.217, "c": 41.854}, "sites": [["Mg", "3a", 0, 0, 0], ["Ga", "6c", 0, 0, 0.2365], ["Te", "6c", 0, 0, 0.1251], ["Te", "6c", 0, 0, 0.2969]], "relaxed_in": "r²SCAN+rVV10", "starting_structure": "a guess, made by putting other elements into a known structure and scaling its cell"}, "ground_state": {"method": "r²SCAN+rVV10", "program": "dft", "energy_above_hull_meV_per_atom": 27, "magnetic_order": "none"}, "notes_on_the_results": {"notes": ["By Löwdin's projections, Ga's p orbital along the axis of Vzz holds 0.66 electrons, and the two across it 0.60 each on average. These counts move charge from anions to cations, so they compare only between sites with like neighbours, and to about 0.03 electron. In our tests an imbalance of under 0.2 electron followed the gradient poorly.", "The remaining notes are on the crystal's structure and ground state.", "The crystal lies 27 meV per atom above another structure of this formula, one built by analogy with a form of ZnGa₂Te₄, in space group I-4.", "In r²SCAN+rVV10, a gap as narrow as this crystal's is often half the real one, or less."]}, "run_times": {"this_property": ["r²SCAN+rVV10 single point with electric field gradients (7 atoms, 196 k-points): 13 s on 4 vCPUs (AMD EPYC).", "r²SCAN+rVV10 single point (7 atoms, 196 k-points): 17 s on 4 vCPUs (AMD EPYC).", "Together these used 2.0 vCPU-minutes."]}}